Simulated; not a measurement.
{"formula": "Sc2HfRh3Ge3", "space_group": "Amm2", "property": "electric field gradients and quadrupole couplings", "method": {"name": "r²SCAN", "program": "dft", "known_error": "In our tests on 74 crystals, 83 quadrupole couplings of various elements lay typically 10% from the measured ones, and within 25% four times in five, though small ones can be far off."}, "notes": ["The gradients are for atoms at rest. Vzz is the tensor's principal value of largest size. A coupling is the size of eQVzz/h, for the isotope's tabulated quadrupole moment Q (Stone, IAEA, INDC(NDS)-0833, 2021). A site's number counts its element's sites in the structure's order.", "Spin–orbit coupling is left out, which can move the gradients at and beside Hf. In our tests it moved some heavy elements' by next to nothing, and Bi's in Bi₂Se₃ by over half."], "values": {"sites": {"Sc": {"Vzz_1e21_V_per_m2": -0.61, "asymmetry": 0.11, "Vzz_axis": "at 64° to its shortest bond (to Ge)", "isotope": "45Sc", "quadrupole_coupling_size_MHz": 3.22, "highest_NQR_line_MHz": 0.69}, "Hf": {"Vzz_1e21_V_per_m2": 2.79, "asymmetry": 0.47, "isotope": "177Hf", "quadrupole_coupling_size_MHz": 227, "highest_NQR_line_MHz": 47.5}, "Rh1": {"Vzz_1e21_V_per_m2": 1.18, "asymmetry": 0.55}, "Rh2": {"Vzz_1e21_V_per_m2": -0.66, "asymmetry": 0.26}, "Ge1": {"Vzz_1e21_V_per_m2": -5.45, "asymmetry": 0.09, "isotope": "73Ge", "quadrupole_coupling_size_MHz": 25.8, "highest_NQR_line_MHz": 4.3}, "Ge2": {"Vzz_1e21_V_per_m2": -4.87, "asymmetry": 0.37, "isotope": "73Ge", "quadrupole_coupling_size_MHz": 23.1, "highest_NQR_line_MHz": 3.81}}}, "structure": {"cell": {"a": 3.863, "b": 11.476, "c": 6.643}, "sites": [["Sc", "4d", 0, 0.2111, 0], ["Hf", "2a", 0, 0, 0.3671], ["Rh", "2b", 0.5, 0, 0.0348], ["Rh", "4e", 0.5, 0.1209, 0.6637], ["Ge", "2a", 0, 0, 0.7906], ["Ge", "4e", 0.5, 0.1677, 0.288]], "relaxed_in": "r²SCAN", "starting_structure": "a calculated one from the Open Quantum Materials Database"}, "ground_state": {"method": "r²SCAN", "program": "dft", "energy_above_hull_meV_per_atom": 0, "magnetic_order": "none"}, "notes_on_the_results": {"notes": ["Among the atoms of Sc, Vzz lies along 2 different directions.", "At Hf, Rh1, Rh2, Ge1 and Ge2, a coarser mesh of k-points may change the gradient by up to a quarter, or by 0.04 × 10²¹ V/m² where it is small."]}, "run_times": {"this_property": ["r²SCAN single point with electric field gradients, 2 runs (9 atoms): 29 s (1,296 k-points) and 43 s (2,816 k-points) on 16 vCPUs (AMD EPYC)."]}}